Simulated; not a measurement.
{"formula": "BiCuS2", "space_group": "Pnma", "property": "surface energy and band edges", "of": {"face": "(1 0 2)", "termination": "S, with 2 Cu at 0.16 Å beneath it as cut"}, "method": {"name": "r²SCAN+rVV10 on a slab, with HSE06 for the band edges that are marked so", "program": "dft", "known_error": "In our tests on ten faces, ionisation energies were on average 0.4 eV off in HSE06 and 0.8 in r²SCAN, and up to 1.1 and 1.7 too low (MgO), and seven faces' affinities 0.3 and 0.4 eV off on average, and up to 0.9 and 1.2; the surface energy is untested."}, "notes": ["The band edges are the crystal's own, and leave out the face's states in the gap.", "The slab is bare and stoichiometric. A learned potential (PET-OMat) chose its cut and starting positions, from which r²SCAN+rVV10 relaxed it, with its middle held. A reconstruction may have been missed.", "The remaining notes are on the crystal's structure and ground state.", "r²SCAN+rVV10 puts Cu's and Ag's filled d levels too high, so such a compound's gap is typically 0.6 to 1.1 eV too narrow, and can close.", "With spin–orbit coupling a gap in r²SCAN+rVV10 is usually too narrow, so it needn't be nearer the real one than the gap without."], "caution": "Some of these results are doubtful; see the notes after them.", "values": {"surface_energy_J_per_m2": 0.55, "ionisation_energy_eV": 4.98, "electron_affinity_eV": 4.26, "ionisation_energy_hse06_eV": 5.42, "electron_affinity_hse06_eV": 4.12, "gap_at_face_eV": 0.59, "empty_surface_states_below_conduction_bottom_eV": 0.13, "tensile_surface_stress_averaged_over_directions_N_per_m": -0.3, "outer_atoms_move_out_from_slab_middle_A": {"S": 0.07}}, "structure": {"cell": {"a": 6.18, "b": 3.891, "c": 14.362}, "sites": [["Bi", "4c", 0.2323, 0.25, 0.0623], ["Cu", "4c", 0.2443, 0.25, 0.8285], ["S", "4c", 0.1389, 0.25, 0.4011], ["S", "4c", 0.377, 0.25, 0.6804]], "relaxed_in": "r²SCAN+rVV10", "starting_structure": "a measured one from the Crystallography Open Database", "slab": {"atoms": 80, "thickness_A": 23.4, "surface_cell": {"a": 3.89, "b": 18.95, "gamma": 90.0}}}, "ground_state": {"method": "r²SCAN+rVV10", "program": "dft", "energy_above_hull_meV_per_atom": 0, "magnetic_order": "none"}, "notes_on_the_results": {"notes": ["Relaxing moves Cu atoms by up to 1.2 Å, so the values are of a face that has rearranged, and may no longer end as it was cut.", "The cut breaks 8.1 Cu–S (2.27 to 2.32 Å) bonds per nm², besides 5.4 Bi–S (3.13 Å) contacts, for the two new faces together.", "The values leave out spin–orbit coupling, which takes the crystal's gap from 0.72 to 0.55 eV, and can move both band edges."]}, "run_times": {"this_property": ["The learned potential PET-OMat, first guess at the structure, which DFT may not use (16 atoms): 8 s on 4 vCPUs (Intel Xeon).", "The learned potential PET-OMat, screening and relaxations of candidate slabs, 3 runs (at most 128 atoms): from 44 s (1 face) to 7.9 min (14 faces) on 16 vCPUs, summing to 10 min.", "r²SCAN+rVV10 relaxation in a fixed cell, 6 runs (cell with vacuum): from 20 s (16 atoms, 24 k-points, 4 steps) to 2.8 min (80 atoms, 12 k-points, 8 steps) on 16 vCPUs, summing to 6.6 min.", "r²SCAN+rVV10 single point, 3 runs (16 atoms): from 17 s (15 k-points, cell with vacuum) to 35 s (40 k-points, cell with vacuum) on 4 vCPUs (AMD EPYC), summing to 79 s.", "r²SCAN+rVV10 single point, 9 runs: from 9 s (16 atoms, 120 k-points) to 90 s (80 atoms, 16 k-points, cell with vacuum) on 16 vCPUs (AMD EPYC), summing to 4.8 min.", "r²SCAN+rVV10 single point with band energies, 3 runs (cell with vacuum): from 62 s (48 atoms, 16 k-points, bands at 21 k-points) to 2.2 min (80 atoms, 16 k-points, bands at 15 k-points) on 16 vCPUs (AMD EPYC), summing to 4.4 min.", "r²SCAN+rVV10 single point with band energies (16 atoms, 64 k-points, bands at 1 k-point): 26 s on 4 vCPUs (AMD EPYC).", "HSE06 single point with band energies (16 atoms, 64 k-points, bands at 5 k-points): 33 s on 32 vCPUs (AMD EPYC).", "HSE06 single point, 3 runs (cell with vacuum): from 2.6 min (16 atoms, 15 k-points) to 2.0 h (48 atoms, 5 k-points) on 16 vCPUs (AMD EPYC), summing to 2.4 h.", "Together these used 46 vCPU-hours.", "These runs were for 3 cuts of its faces together."]}}